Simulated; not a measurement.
{"formula": "Na2PtH4", "space_group": "I4/mmm", "property": "band gap", "method": {"name": "HSE06, without phonons or spin–orbit coupling, but for the values that name the coupling", "program": "dft", "known_error": "In our tests on nine compounds of Pd, Pt or Ir without moments, none an oxide, fluoride or chloride, HSE06 missed the measured gap by 0.3 eV on average, either way."}, "notes": ["HSE06's band edges were sought on its k-mesh, at points where the ground state's bands lie at or near their edges, and where its own levels pointed to a narrower gap. So a place that symmetry doesn't fix is usually taken from those bands, and is only rough.", "The change that spin–orbit coupling makes to the gap is from HSE06 made self-consistent with it.", "Coordinates of k are in the reciprocal axes of the conventional cell."], "values": {"band_gap_eV": 3.22, "gap_type": "indirect, but nearly direct", "valence_top_at": "near k = (0.17, 0.17, 1)", "conduction_bottom_at": "zone-boundary point k = (0, 0, 1)", "least_direct_gap_eV": 3.24, "least_direct_gap_at": "zone-boundary point k = (0, 0, 1)", "band_gap_with_spin_orbit_eV": 2.95, "gap_type_with_spin_orbit": "direct, or nearly so", "least_direct_gap_with_spin_orbit_eV": 2.95}, "structure": {"cell": {"a": 5.209, "c": 6.627}, "sites": [["Na", "4d", 0, 0.5, 0.25], ["Pt", "2a", 0, 0, 0], ["H", "8h", 0.2231, 0.2231, 0]], "relaxed_in": "r²SCAN", "starting_structure": "a measured one, of the deuterated compound, from the Crystallography Open Database"}, "ground_state": {"method": "r²SCAN", "program": "dft", "energy_above_hull_meV_per_atom": 0, "band_gap_eV": 2.56, "band_gap_with_spin_orbit_eV": 2.28, "magnetic_order": "none"}, "notes_on_the_results": {"notes": ["At their nearest, the two edges' k-points lie 0.28 Å⁻¹ apart."]}, "run_times": {"this_property": ["HSE06 single point with band energies, 2 runs (7 atoms): 6 s (75 k-points, bands at 3 k-points) and 10 s (5×5×5 k-mesh, bands at 5 k-points) on 16 vCPUs (AMD EPYC).", "HSE06+SOC single point with band energies (7 atoms, 75 k-points, bands at 3 k-points): 30 s on 16 vCPUs (AMD EPYC).", "Together these used 12 vCPU-minutes."]}}